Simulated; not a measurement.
{"formula": "TiAs", "space_group": "P6_3/mmc", "property": "electron–phonon coupling and superconductivity", "method": {"name": "Harmonic phonons and their coupling to the electrons by linear response in r²SCAN, without spin–orbit coupling, and then the isotropic Eliashberg equations, with an assumed μ* of 0.13, the conventional value (arXiv:cond-mat/9604124), which we take at the phonons' root mean square energy", "program": "dft", "known_error": "In our tests on 39 superconductors it gave 0.3 to 5.5 times the measured transition temperature, and typically 1.3 times, on 20 its λ was typically 1.5 times the value inferred from experiment, and a few metals that hardly superconduct, or don't, got transitions of up to 12 K."}, "notes": ["The mesh of phonons stands for a supercell 12 Å wide. The electrons' smearing of 0.4 eV, with which the phonons were calculated, can hide a weak charge-density wave. For the sums over the Fermi surface, the phonons and their coupling were interpolated onto a much denser mesh.", "A transition temperature of zero means that none was found down to 0.1 K."], "caution": "Some of these results are doubtful; see the notes after them.", "structure": {"cell": {"a": 3.643, "c": 12.026}, "sites": [["Ti", "4f", "1/3", "2/3", 0.6175], ["As", "2a", 0, 0, 0], ["As", "2c", "1/3", "2/3", 0.25]], "relaxed_in": "r²SCAN", "starting_structure": "a calculated one from the Materials Project"}, "values": {"electron_phonon_coupling_lambda": 0.19, "lambda_by_the_element_that_moves": {"Ti": 0.1, "As": 0.09}, "three_lowest_branches_share_of_lambda_percent": 16, "most_strongly_coupled_share_of_the_zone_that_gives_half_of_lambda_percent": 31, "superconducting_temperature_K": 0.0, "superconducting_temperature_at_other_mu_star_K": {"0.10": 0, "0.16": 0}, "superconducting_temperature_anisotropic_K": 0.0, "sommerfeld_coefficient_with_phonon_enhancement_mJ_per_K2_per_mol_of_formula_units": 2.6, "states_of_both_spins_at_fermi_level_per_eV_per_atom": 0.47, "plasma_energy_eV": 2.6, "root_mean_square_fermi_speed_1e6_m_per_s": 0.31, "coupling_weighted_logarithmic_mean_phonon_energy_meV": 22, "coupling_weighted_root_mean_square_phonon_energy_meV": 26, "lambda_times_mean_square_phonon_energy_meV2": 130, "phonon_energy_below_which_half_of_lambda_lies_meV": 26, "highest_phonon_energy_meV": 38}, "ground_state": {"method": "r²SCAN", "program": "dft", "energy_above_hull_meV_per_atom": 0, "magnetic_order": "none"}, "notes_on_the_results": {"notes": ["With an eighth of the points on the mesh for the Fermi surface, λ comes out 1% lower. The full mesh's density of states is within 3% of the converged one. The phonons' own mesh wasn't refined. At q = (0, 0, 0.5) and q = (0.5, 0, 0.5) in the reciprocal axes of the cell that is given, where a distortion would double the primitive cell, the phonons are merely interpolated, so an instability there could be missed."]}, "run_times": {"this_property": ["r²SCAN single point, 2 runs (8 atoms): 4 s (98 k-points) and 10 s (784 k-points) on 4 vCPUs.", "r²SCAN relaxation (8 atoms, 300 k-points, 2 steps): 10 s on 4 vCPUs (Intel Xeon Platinum 8259CL).", "r²SCAN DFPT electron–phonon coupling with its ground state, Boltzmann resistivity and Eliashberg equations (8 atoms, 432 k-points, 16-point q-mesh, 8,192-point fine k- and q-mesh): 10 min on 60 vCPUs (AMD EPYC).", "Together these used 10 vCPU-hours."]}}